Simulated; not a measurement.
{"case": "Se in place of Si at the interface of C49-TiSi₂(131) on Si(111)", "method": "The results below are calculated by density functional theory, and not measured. Each follows the name of its functional. The learned potential PET-MAD relaxed 312 starting structures. From its lowest and displacements of the best, r²SCAN in our DFT code (PAW, 500 eV, Gaussian smearing of 0.1 eV) relaxed 24 to 0.02 eV/Å on a shifted 3×2 k-mesh, and gave the listed sites' values on 6×4. The slab has a dipole correction. Its two ends are held, at the distance that PET-MAD's relaxation or else the clean cell gave, unless r²SCAN's stress across it was over 0.3 GPa and so reset that. HSE06, also in our DFT code, ran on the whole cell at r²SCAN's structures. Its value is its difference from r²SCAN on 3×2, added to r²SCAN's. Taking that on 2×2 instead moves the energies and shifts that are given by up to 0.02 eV. For 5 of HSE06's sites our DFT code warned that a state with a gap or unpaired electrons might lie lower, which wasn't pursued. Band edges are the bulk crystal's in the same functional, placed in the cell by the potential at its atoms. For the lower density, only each region's lowest site, and any undistorted rival of a distorted one, were relaxed again by r²SCAN in a wider cell, with spin where they had it and values on 3×3. The meshes leave a change of under about 0.03 eV between the densities unresolved. A site has spin only where a moment is given. Nothing has spin–orbit coupling.", "check_against_measurements": "This method failed its check against measurements: r²SCAN missed 14 segregation and partition energies at silicides and germanides by 0.46 eV (root mean square), against 0.28 eV for guessing zero, though nearly all of those rest on one study each and about half weren't at equilibrium. Its shifts at the lowest site missed 22 measured changes in the effective barrier, mostly at unknown densities of dopant, by 0.26 eV, against 0.29 eV for guessing no change, and had the right sign for only 11 of the 15 that were 0.1 eV or more. No measurement tested the segregation energy from the semiconductor's interior, which site is lowest, the barriers themselves, or any value in HSE06 or at the lower density.", "numerical_checks": "In 24 cases at contacts, r²SCAN single points in VASP came within 0.08 eV of our DFT code's for one segregation energy each and any shift, and a finer k-mesh moved those by up to 0.04 eV. A longer search found no lower site for that energy but for a form of Se in Si that only a dense sheet can take. A slab thinner by a fifth moved four dopants' energies at one contact by up to 0.07 eV from the semiconductor's interior and 0.13 eV from the metal's.", "limits": "This is one ordered interface at 0 K, with one dopant atom in each cell. It has no steps, dislocations, vacancies, clusters or second phases, which can dominate a real sample, and nothing tests whether so much of the dopant would dissolve.", "interface": "Calculated figures here are r²SCAN's, unless another method is named. C49-TiSi₂ (space group Cmcm, with a = 3.53, b = 13.52 and c = 3.57 Å before straining) is laid with its (131) face on Si(111), and its [1 −1 2] direction along the semiconductor's [1 0 −1]. The semiconductor has r²SCAN's own lattice, and the contact is strained to fit it, by −1.8% along that direction and +1.1% across it, with a shear strain of 1.5%. This orientation was picked because it fits a small cell, and needn't be the one in which a real film grows. The Si ends in a plane of 6 Si. The next plane has 8 Si and 4 Ti, and the one over it 8 Si and 4 Ti. The bonds from the semiconductor to the contact, up to 1.2 times the sum of the covalent radii, are 4 Si–Ti of 2.55 to 3.00 Å and 4 Si–Si of 2.40 to 2.53 Å. The slab has 29 Å of the semiconductor under 16 Å of the contact. The contact's far face is held on the strained crystal's sites, and is bare. Hydrogen closes every bond of the semiconductor's far face. The learned potential PET-MAD searched over where each crystal ends and how the two lie, with single atoms of Ti and Si added or removed, and r²SCAN relaxed 10 of its lowest structures. The lowest of those was taken. Short anneals with that potential then found no lower arrangement of the same atoms. The search may have missed a lower structure, and kept only abrupt ones, so any mixing or further reaction of the two crystals is left out. The structure wasn't compared with a measured one.", "definitions": "The segregation energy is that of the cell with Se on the lowest site found at the interface, less that with it on the lowest found in one side's interior, both in place of Si. It is negative where the dopant prefers the interface, which reaches from about 4.7 Å under the boundary to 4.5 Å over it. The boundary is the height at which Si, below, meets C49-TiSi₂. The energies in sites count from that lowest site at the interface. Every cell is neutral and has one dopant, so in an interior too the dopants form a sheet. Its carriers can pass to the other side, 1 to 2 nm away, so that reference isn't a bulk crystal's at a set Fermi level. The shift is the doped cell's barrier for electrons less the clean cell's, from the electrostatic potential at the deep atoms of each side, so that it includes any band bending in the first 1 to 2 nm. The barrier for holes changes by as much the other way. A barrier lies between the Fermi level and a band edge of bulk Si, and is negative where the Fermi level is in that band. Se was also tried in place of Ti or as an interstitial, with DFT only where the potential put that near the lowest. Sites that replace different atoms are compared at the chemical potentials that the crystals Si and TiSi₂ set.", "warnings": ["Some of these results are doubtful; see the notes after them."], "dopant_density_in_1e14_per_cm2": 1.3, "segregation_energy_eV": {"from the interior of Si": {"r2SCAN": -2.02, "HSE06": -2.14}, "from the interior of C49-TiSi₂": {"r2SCAN": -1.76, "HSE06": -1.78}}, "electron_barrier_shift_eV": {"r2SCAN": -0.37, "HSE06": -0.47}, "lowest_site_at_the_interface": {"relaxed_in": "r2SCAN", "place": "the first atomic layer of Si", "sort": "in place of Si", "height_over_the_boundary_A": -1.4, "neighbours": "3 Si at 2.46 to 2.48 Å and 1 Ti at 2.63 Å", "replaces_atom": 122}, "partition_energy_eV": {"inside C49-TiSi₂ less inside Si": {"r2SCAN": -0.27, "HSE06": -0.37}}, "barriers_eV": {"r2SCAN": {"clean": {"for electrons": 0.68, "for holes": 0.1}, "doped": {"for electrons": 0.31, "for holes": 0.47}}, "HSE06": {"clean": {"for electrons": 0.89, "for holes": 0.26}, "doped": {"for electrons": 0.42, "for holes": 0.73}}}, "at_a_lower_density_in_r2SCAN": {"dopant_density_in_1e14_per_cm2": 0.65, "segregation_energy_eV": {"from the interior of Si": -2.12, "from the interior of C49-TiSi₂": -1.82}, "electron_barrier_shift_eV": -0.18, "neighbours_at_the_interface": "3 Si at 2.46 to 2.47 Å and 1 Ti at 2.63 Å"}, "sites": [{"relaxed_in": "r2SCAN", "place": "the interior of Si", "sort": "in place of Si", "height_over_the_boundary_A": -14.6, "neighbours": "4 Si at 2.49 to 2.62 Å", "replaces_atom": 52, "counts_as_the_interface": false, "energy_eV": {"r2SCAN": 2.02, "HSE06": 2.14}, "raises_the_upper_ends_levels_against_the_lowers_by_eV": {"r2SCAN": 0.76}}, {"relaxed_in": "r2SCAN", "place": "the sixth atomic layer of Si", "sort": "in place of Si", "height_over_the_boundary_A": -8.3, "neighbours": "4 Si at 2.49 to 2.61 Å", "replaces_atom": 56, "counts_as_the_interface": false, "energy_eV": {"r2SCAN": 1.82}, "raises_the_upper_ends_levels_against_the_lowers_by_eV": {"r2SCAN": 0.69}}, {"relaxed_in": "r2SCAN", "place": "the third atomic layer of Si", "sort": "in place of Si", "height_over_the_boundary_A": -4.4, "neighbours": "3 Si at 2.44 to 2.46 Å", "replaces_atom": 120, "largest_move_of_another_atom_A": 1.1, "counts_as_the_interface": true, "energy_eV": {"r2SCAN": 0.66, "HSE06": 0.68}, "electron_barrier_shift_eV": {"r2SCAN": -0.64, "HSE06": -0.84}}, {"relaxed_in": "r2SCAN", "place": "the first atomic layer of Si", "sort": "in place of Si", "height_over_the_boundary_A": -1.4, "neighbours": "3 Si at 2.46 to 2.48 Å and 1 Ti at 2.63 Å", "replaces_atom": 122, "counts_as_the_interface": true, "energy_eV": {"r2SCAN": 0.0, "HSE06": 0.0}, "electron_barrier_shift_eV": {"r2SCAN": -0.37, "HSE06": -0.47}}, {"relaxed_in": "r2SCAN", "place": "the first atomic layer of Si", "sort": "in place of Si", "height_over_the_boundary_A": -1.3, "neighbours": "3 Si at 2.45 to 2.54 Å and 1 Ti at 2.77 Å", "replaces_atom": 126, "counts_as_the_interface": true, "energy_eV": {"r2SCAN": 0.15}, "electron_barrier_shift_eV": {"r2SCAN": -0.37}}, {"relaxed_in": "r2SCAN", "place": "the first atomic layer of C49-TiSi₂", "sort": "in place of Si", "height_over_the_boundary_A": 1.1, "neighbours": "1 Si at 2.50 Å and 4 Ti at 2.53 to 2.59 Å", "replaces_atom": 130, "counts_as_the_interface": true, "energy_eV": {"r2SCAN": 0.12}, "electron_barrier_shift_eV": {"r2SCAN": 0.03}}, {"relaxed_in": "r2SCAN", "place": "the first atomic layer of C49-TiSi₂", "sort": "in place of Si", "height_over_the_boundary_A": 1.1, "neighbours": "3 Ti at 2.54 to 2.69 Å and 2 Si at 2.65 Å", "replaces_atom": 132, "counts_as_the_interface": true, "energy_eV": {"r2SCAN": 0.07, "HSE06": 0.09}, "electron_barrier_shift_eV": {"r2SCAN": 0.01, "HSE06": 0.0}}, {"relaxed_in": "r2SCAN", "place": "the interior of C49-TiSi₂", "sort": "in place of Si", "height_over_the_boundary_A": 7.8, "neighbours": "4 Ti at 2.59 to 2.67 Å and 2 Si at 2.64 Å", "replaces_atom": 198, "counts_as_the_interface": false, "energy_eV": {"r2SCAN": 1.76, "HSE06": 1.78}}], "change_in_an_electrons_potential_energy": {"about": "In r²SCAN, with the dopant on that lowest site: the median over the other atoms in slices of 4 Å, against the deep atoms of Si.", "height_over_the_boundary_A": [-30, -26, -21, -17, -14, -10, -6, -2, 2, 7, 10, 13, 17], "eV": [0.0, 0.0, 0.0, 0.0, 0.0, -0.01, -0.03, 0.06, 0.35, 0.37, 0.37, 0.37, 0.37]}, "structures": {"about": "Cartesian positions in Å, both relaxed in r²SCAN. The doped one has the lowest site at the interface, and began from PET-MAD's relaxed structure. Atoms count from 1.", "cell": [[-7.6993, 0.0, 0.0], [1.9248, -10.0016, 0.0], [0.0, 0.0, 61.5552]], "boundary_z": 38.29, "held_atoms": [1, 2, 8, 9, 15, 16, 22, 23, 29, 30, 36, 37, 43, 44, 45, 46, 47, 48, 187, 188, 189, 190, 191, 192, 217, 218, 219, 220, 221, 222], "clean": ["Si -0.001 -6.665 7.995", "Si -5.775 -5.553 8.755", "Si -5.774 -5.554 11.109", "Si -3.849 -4.443 11.895", "Si -3.848 -4.443 14.252", "Si -1.923 -3.332 15.037", "Si -1.922 -3.332 17.394", "Si -1.926 -3.331 7.995", "Si -0.001 -2.219 8.755", "Si 0.000 -2.220 11.109", "Si -5.774 -1.109 11.895", "Si -5.773 -1.109 14.251", "Si -1.923 -10.000 15.037", "Si -1.922 -10.000 17.394", "Si -3.851 -6.665 7.995", "Si -1.926 -5.553 8.755", "Si -1.924 -5.554 11.109", "Si 0.000 -4.443 11.895", "Si 0.002 -4.443 14.251", "Si -5.773 -3.332 15.037", "Si -5.772 -3.332 17.393", "Si -5.775 -3.331 7.995", "Si -3.851 -2.219 8.755", "Si -3.849 -2.220 11.109", "Si -1.924 -1.109 11.896", "Si -1.923 -1.109 14.252", "Si 1.927 -10.000 15.038", "Si 1.928 -10.000 17.395", "Si 1.924 -9.998 7.995", "Si -3.851 -8.887 8.755", "Si -3.849 -8.888 11.109", "Si -1.924 -7.777 11.895", "Si -1.923 -7.777 14.251", "Si 0.002 -6.666 15.036", "Si 0.003 -6.666 17.393", "Si -1.926 -9.999 7.995", "Si -0.001 -8.887 8.755", "Si 0.000 -8.888 11.109", "Si -5.774 -7.777 11.895", "Si -5.773 -7.777 14.251", "Si -3.848 -6.666 15.037", "Si -3.846 -6.667 17.394", "H -0.001 -6.665 6.500", "H -1.926 -3.330 6.500", "H -3.851 -6.664 6.500", "H -5.775 -3.331 6.500", "H 1.924 -9.999 6.500", "H -1.926 -9.999 6.500", "Si 0.003 -2.222 18.180", "Si 0.004 -2.222 20.537", "Si -5.770 -1.111 21.324", "Si -5.769 -1.111 23.682", "Si -1.919 -10.001 24.466", "Si -1.918 -10.001 26.824", "Si 0.006 -8.893 27.618", "Si 0.006 -8.895 29.979", "Si -5.766 -7.783 30.764", "Si 0.003 -8.889 18.179", "Si 0.004 -8.889 20.536", "Si -5.770 -7.778 21.322", "Si -5.769 -7.778 23.679", "Si -3.845 -6.667 24.466", "Si -3.845 -6.666 26.824", "Si -1.918 -5.554 27.604", "Si -1.917 -5.554 29.959", "Si 0.003 -4.439 30.752", "Si -3.847 -2.221 18.179", "Si -3.846 -2.222 20.535", "Si -1.921 -1.110 21.320", "Si -1.921 -1.111 23.676", "Si 1.928 -10.001 24.462", "Si 0.002 0.000 26.818", "Si -3.848 -8.892 27.601", "Si -3.850 -8.894 29.955", "Si -1.931 -7.778 30.735", "Si -3.846 -8.889 18.181", "Si -3.845 -8.889 20.538", "Si -1.920 -7.778 21.325", "Si -1.919 -7.777 23.683", "Si 0.008 -6.668 24.471", "Si 0.010 -6.669 26.831", "Si -5.766 -5.555 27.622", "Si -5.763 -5.555 29.986", "Si -3.830 -4.438 30.761", "Si -5.772 -5.556 18.177", "Si -5.770 -5.556 20.534", "Si -3.846 -4.445 21.318", "Si -3.845 -4.446 23.674", "Si -1.920 -3.335 24.456", "Si -1.918 -3.336 26.809", "Si 0.006 -2.226 27.592", "Si 0.007 -2.228 29.944", "Si -5.767 -1.122 30.720", "Si -1.921 -5.556 18.179", "Si -1.920 -5.556 20.536", "Si 0.005 -4.446 21.322", "Si 0.007 -4.447 23.679", "Si -5.767 -3.336 24.465", "Si -5.764 -3.336 26.822", "Si -3.837 -2.224 27.603", "Si -3.831 -2.224 29.959", "Si -1.905 -1.123 30.758", "Si -5.770 -7.788 33.127", "Si -3.854 -6.652 33.906", "Si -3.903 -6.689 36.279", "Si -1.950 -5.575 37.093", "Si 0.007 -4.444 33.115", "Si -5.755 -3.335 33.877", "Si -5.786 -3.346 36.238", "Si -3.890 -2.171 37.053", "Si -1.944 -7.780 33.085", "Si -0.020 -6.675 33.853", "Si -0.060 -6.722 36.193", "Si -5.875 -5.585 37.029", "Si -3.820 -4.435 33.125", "Si -1.897 -3.330 33.957", "Si -1.914 -3.309 36.369", "Si 0.056 -2.227 37.164", "Si -5.761 -1.123 33.068", "Si -3.840 -0.012 33.831", "Si -1.936 -9.962 36.165", "Si 0.005 -8.922 37.032", "Si -1.889 -1.117 33.121", "Si -7.656 -0.017 33.910", "Si -5.737 -10.000 36.276", "Si -3.818 -8.893 37.139", "Ti -4.142 -3.458 39.735", "Ti -1.058 -4.261 39.444", "Si -1.122 -6.907 39.541", "Si -4.159 -0.917 39.177", "Si -7.187 -0.156 39.555", "Si -5.681 -7.701 39.475", "Ti -3.443 -0.877 41.830", "Ti -0.305 -1.618 41.628", "Si -0.267 -4.184 41.858", "Si -1.468 -8.237 41.564", "Si -4.550 -7.464 41.687", "Si -5.000 -4.961 41.648", "Ti -0.816 -8.171 44.042", "Ti -5.354 -8.921 43.821", "Si -7.282 -1.511 44.077", "Si -0.793 -5.581 43.731", "Si -3.837 -4.792 43.884", "Si -4.284 -2.286 43.886", "Ti -3.200 -8.528 39.697", "Ti -0.054 -9.269 39.560", "Si -1.963 -1.842 39.566", "Si -3.261 -5.883 39.238", "Si -6.224 -5.092 39.356", "Si -6.692 -2.617 39.425", "Ti -2.472 -5.838 41.818", "Ti 0.650 -6.588 41.524", "Si 0.732 -9.174 41.886", "Si -2.423 -3.238 41.534", "Si -5.503 -2.484 41.699", "Si -4.032 -9.973 41.696", "Ti -1.771 -3.172 44.031", "Ti -6.324 -3.931 43.807", "Si -6.328 -6.514 44.047", "Si -1.753 -0.569 43.748", "Si -2.860 -9.793 43.906", "Si -3.324 -7.278 43.886", "Ti -0.106 -5.492 46.222", "Ti -4.654 -6.237 45.981", "Si -4.651 -8.826 46.272", "Si -0.095 -2.902 45.944", "Si -3.111 -2.116 46.107", "Si -1.643 -9.608 46.103", "Ti -7.094 -2.808 48.412", "Ti -3.942 -3.558 48.177", "Si -3.953 -6.146 48.459", "Si -7.087 -0.218 48.140", "Si -0.476 -9.437 48.313", "Si -0.933 -6.926 48.299", "Ti -6.388 -0.124 50.606", "Ti -3.233 -0.875 50.372", "Si -3.256 -3.481 50.661", "Si -4.458 -7.541 50.327", "Si 0.238 -6.755 50.512", "Si -0.220 -4.249 50.505", "Ti -3.743 -7.435 52.744", "Ti -0.620 -8.188 52.558", "Si -2.566 -0.768 52.875", "Si -3.807 -4.862 52.582", "Si -6.751 -4.078 52.733", "Si -7.208 -1.564 52.727", "Ti -3.010 -4.772 55.021", "Ti 0.145 -5.531 54.774", "Si 0.137 -8.117 55.055", "Si -3.002 -2.185 54.740", "Si -6.012 -1.404 54.901", "Si -4.552 -8.899 54.894", "Ti -1.063 -0.485 46.234", "Ti -5.611 -1.239 45.992", "Si -5.621 -3.829 46.265", "Si 0.877 -7.897 45.940", "Si -2.152 -7.116 46.106", "Si -2.609 -4.609 46.092", "Ti -6.131 -7.806 48.413", "Ti -2.978 -8.558 48.180", "Si -4.915 -1.146 48.461", "Si -6.128 -5.220 48.137", "Si -1.442 -4.439 48.309", "Si -1.895 -1.930 48.301", "Ti -5.425 -5.124 50.606", "Ti -2.271 -5.876 50.370", "Si -2.294 -8.483 50.660", "Si -5.421 -2.540 50.328", "Si -0.726 -1.754 50.511", "Si 0.745 -9.249 50.508", "Ti -4.705 -2.434 52.746", "Ti -1.583 -3.188 52.560", "Si -1.603 -5.770 52.873", "Si -2.844 -9.862 52.582", "Si -5.788 -9.079 52.732", "Si -6.245 -6.565 52.726", "Ti -2.047 -9.773 55.021", "Ti -0.817 -0.530 54.774", "Si -0.825 -3.116 55.055", "Si -2.040 -7.186 54.740", "Si -5.050 -6.405 54.901", "Si -5.515 -3.898 54.894"], "doped": ["Si -0.001 -6.665 7.980", "Si -5.775 -5.553 8.740", "Si -5.777 -5.558 11.093", "Si -3.852 -4.448 11.879", "Si -3.854 -4.452 14.234", "Si -1.929 -3.342 15.019", "Si -1.931 -3.346 17.375", "Si -1.926 -3.331 7.980", "Si -0.001 -2.219 8.740", "Si -0.003 -2.224 11.093", "Si -5.778 -1.114 11.879", "Si -5.779 -1.118 14.234", "Si -1.930 -10.009 15.019", "Si -1.931 -10.014 17.375", "Si -3.851 -6.665 7.980", "Si -1.926 -5.553 8.739", "Si -1.928 -5.558 11.092", "Si -0.003 -4.448 11.878", "Si -0.004 -4.452 14.234", "Si -5.779 -3.342 15.018", "Si -5.781 -3.346 17.374", "Si -5.775 -3.331 7.980", "Si -3.851 -2.219 8.740", "Si -3.852 -2.224 11.093", "Si -1.928 -1.114 11.879", "Si -1.929 -1.118 14.234", "Si 1.920 -10.009 15.019", "Si 1.919 -10.014 17.376", "Si 1.924 -9.998 7.980", "Si -3.851 -8.887 8.739", "Si -3.852 -8.892 11.093", "Si -1.928 -7.782 11.878", "Si -1.929 -7.786 14.234", "Si -0.005 -6.676 15.018", "Si -0.006 -6.680 17.374", "Si -1.926 -9.999 7.980", "Si -0.001 -8.887 8.740", "Si -0.003 -8.892 11.093", "Si -5.777 -7.782 11.879", "Si -5.779 -7.786 14.234", "Si -3.854 -6.676 15.019", "Si -3.855 -6.680 17.375", "H -0.001 -6.665 6.485", "H -1.926 -3.330 6.485", "H -3.851 -6.664 6.485", "H -5.775 -3.331 6.485", "H 1.924 -9.999 6.485", "H -1.926 -9.999 6.485", "Si -0.006 -2.236 18.160", "Si -0.007 -2.240 20.517", "Si -5.782 -1.130 21.302", "Si -5.784 -1.134 23.659", "Si -1.933 -10.025 24.442", "Si -1.934 -10.029 26.798", "Si -0.011 -8.921 27.592", "Si -0.013 -8.927 29.952", "Si -5.784 -7.816 30.732", "Si -0.007 -8.903 18.159", "Si -0.008 -8.907 20.515", "Si -5.783 -7.797 21.300", "Si -5.784 -7.802 23.657", "Si -3.861 -6.691 24.442", "Si -3.863 -6.696 26.798", "Si -1.937 -5.585 27.579", "Si -1.940 -5.588 29.933", "Si -0.018 -4.483 30.726", "Si -3.856 -2.236 18.159", "Si -3.858 -2.240 20.515", "Si -1.933 -1.130 21.299", "Si -1.935 -1.134 23.654", "Si 1.913 -10.026 24.440", "Si -0.015 -0.030 26.796", "Si -3.864 -8.921 27.575", "Si -3.869 -8.928 29.929", "Si -1.950 -7.813 30.710", "Si -3.856 -8.903 18.161", "Si -3.857 -8.908 20.517", "Si -1.932 -7.797 21.303", "Si -1.933 -7.800 23.660", "Si -0.008 -6.692 24.447", "Si -0.008 -6.697 26.806", "Si -5.783 -5.585 27.595", "Si -5.781 -5.587 29.956", "Si -3.853 -4.471 30.735", "Si -5.781 -5.570 18.159", "Si -5.782 -5.574 20.515", "Si -3.858 -4.464 21.299", "Si -3.859 -4.469 23.654", "Si -1.935 -3.358 24.437", "Si -1.936 -3.364 26.791", "Si -0.011 -2.256 27.573", "Si -0.013 -2.266 29.926", "Si -5.791 -1.154 30.702", "Si -1.931 -5.570 18.160", "Si -1.932 -5.574 20.516", "Si -0.007 -4.464 21.302", "Si -0.008 -4.469 23.658", "Si -5.782 -3.359 24.443", "Si -5.781 -3.364 26.800", "Si -3.856 -2.250 27.582", "Si -3.853 -2.255 29.938", "Si -1.924 -1.154 30.733", "Si -5.773 -7.815 33.092", "Si -3.872 -6.672 33.891", "Si -3.884 -6.689 36.255", "Si -1.957 -5.602 37.159", "Si -0.019 -4.483 33.086", "Si -5.788 -3.383 33.870", "Si -5.819 -3.397 36.224", "Si -3.898 -2.281 37.095", "Si -1.974 -7.812 33.061", "Si -0.034 -6.728 33.812", "Si -0.067 -6.655 36.150", "Si -5.861 -5.641 37.083", "Si -3.847 -4.463 33.094", "Si -1.922 -3.375 33.935", "Si -1.914 -3.361 36.329", "Si 0.023 -2.291 37.195", "Si -5.790 -1.173 33.054", "Si -3.859 -0.052 33.786", "Si -2.107 -10.121 36.106", "Se -0.037 -9.003 36.893", "Si -1.907 -1.166 33.095", "Si -7.684 -0.042 33.878", "Si -5.629 -10.107 36.242", "Si -3.816 -8.862 37.185", "Ti -4.139 -3.440 39.736", "Ti -1.053 -4.253 39.471", "Si -1.138 -6.877 39.546", "Si -4.151 -0.898 39.201", "Si -7.193 -0.131 39.536", "Si -5.679 -7.663 39.491", "Ti -3.423 -0.845 41.844", "Ti -0.303 -1.602 41.618", "Si -0.264 -4.167 41.867", "Si -1.444 -8.239 41.545", "Si -4.549 -7.451 41.701", "Si -4.994 -4.940 41.670", "Ti -0.812 -8.158 44.040", "Ti -5.351 -8.909 43.818", "Si -7.280 -1.498 44.078", "Si -0.791 -5.567 43.735", "Si -3.831 -4.778 43.894", "Si -4.277 -2.269 43.895", "Ti -3.209 -8.512 39.709", "Ti -0.052 -9.261 39.507", "Si -1.972 -1.837 39.572", "Si -3.315 -5.873 39.281", "Si -6.224 -5.076 39.379", "Si -6.685 -2.604 39.448", "Ti -2.468 -5.830 41.815", "Ti 0.658 -6.566 41.530", "Si 0.747 -9.160 41.870", "Si -2.426 -3.223 41.547", "Si -5.491 -2.461 41.708", "Si -4.030 -9.954 41.694", "Ti -1.769 -3.157 44.036", "Ti -6.318 -3.914 43.810", "Si -6.324 -6.500 44.049", "Si -1.748 -0.552 43.749", "Si -2.857 -9.779 43.906", "Si -3.314 -7.269 43.888", "Ti -0.103 -5.480 46.226", "Ti -4.650 -6.227 45.982", "Si -4.648 -8.816 46.272", "Si -0.090 -2.889 45.947", "Si -3.108 -2.104 46.111", "Si -1.639 -9.596 46.102", "Ti -7.091 -2.799 48.415", "Ti -3.939 -3.549 48.179", "Si -3.950 -6.138 48.459", "Si -7.083 -0.208 48.140", "Si -0.473 -9.429 48.313", "Si -0.931 -6.917 48.300", "Ti -6.385 -0.117 50.608", "Ti -3.230 -0.869 50.372", "Si -3.254 -3.476 50.661", "Si -4.456 -7.533 50.327", "Si 0.240 -6.749 50.512", "Si -0.217 -4.242 50.507", "Ti -3.742 -7.431 52.745", "Ti -0.619 -8.184 52.558", "Si -2.565 -0.765 52.876", "Si -3.806 -4.858 52.583", "Si -6.749 -4.076 52.734", "Si -7.206 -1.560 52.727", "Ti -3.010 -4.772 55.021", "Ti 0.145 -5.531 54.774", "Si 0.137 -8.117 55.055", "Si -3.002 -2.185 54.740", "Si -6.012 -1.404 54.901", "Si -4.552 -8.899 54.894", "Ti -1.060 -0.474 46.234", "Ti -5.609 -1.226 45.993", "Si -5.616 -3.818 46.268", "Si 0.880 -7.885 45.940", "Si -2.146 -7.104 46.107", "Si -2.604 -4.598 46.096", "Ti -6.128 -7.796 48.412", "Ti -2.974 -8.550 48.181", "Si -4.912 -1.138 48.463", "Si -6.124 -5.210 48.139", "Si -1.438 -4.430 48.311", "Si -1.892 -1.920 48.303", "Ti -5.422 -5.119 50.607", "Ti -2.268 -5.871 50.371", "Si -2.293 -8.477 50.662", "Si -5.418 -2.533 50.329", "Si -0.722 -1.748 50.512", "Si 0.748 -9.243 50.508", "Ti -4.704 -2.430 52.746", "Ti -1.581 -3.184 52.559", "Si -1.603 -5.767 52.875", "Si -2.843 -9.859 52.582", "Si -5.786 -9.075 52.733", "Si -6.243 -6.562 52.726", "Ti -2.047 -9.773 55.021", "Ti -0.817 -0.530 54.774", "Si -0.825 -3.116 55.055", "Si -2.040 -7.186 54.740", "Si -5.050 -6.405 54.901", "Si -5.515 -3.898 54.894"]}, "notes_on_the_results": {"warnings": ["In r²SCAN a site in the first atomic layer of C49-TiSi₂ is only 0.07 eV over the interface's lowest and gives a shift of +0.01 eV, so the shift hangs on which is taken.", "On some of the other sites r²SCAN's Fermi level reaches a band edge, which limits their shifts.", "In r²SCAN a site about halfway to the interior of Si differs from the like site there by −0.20 eV, so that reference depends on its depth or its neighbours."]}, "run_times": ["r²SCAN relaxation in our DFT code, 26 runs (222 atoms): 264 to 665 s each on 16 vCPUs (AMD EPYC).", "search of the dopant's sites with the learned potential PET-MAD (222 atoms): 1,087 s on 16 vCPUs (Intel Xeon).", "r²SCAN single point in our DFT code, 25 runs (222 atoms): 118 to 864 s each on 16 vCPUs (AMD EPYC, Intel Xeon).", "HSE06 single point in our DFT code, 12 runs (222 atoms): 238 to 381 s each on 32 vCPUs (AMD EPYC).", "r²SCAN relaxation in our DFT code, 4 runs (444 atoms): 441 to 623 s each on 32 vCPUs (AMD EPYC).", "r²SCAN single point in our DFT code, 4 runs (444 atoms): 325 to 765 s each on 32 vCPUs (AMD EPYC).", "r²SCAN band edges of a bulk crystal in our DFT code, 2 runs (2 atoms): 5 s each on 16 vCPUs (AMD EPYC).", "HSE06 single point in our DFT code (222 atoms): 676 s on 60 vCPUs (Intel Xeon).", "HSE06 band edges of a bulk crystal in our DFT code (2 atoms): 7 s on 16 vCPUs (AMD EPYC)."]}